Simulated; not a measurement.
{"formula": "Hf3Au4Sn4", "space_group": "I-42m", "property": "Mössbauer parameters", "of": {"nucleus": "197Au"}, "method": {"name": "r²SCAN", "program": "dft", "known_error": "Those of linear gold(I) were 11 to 38% too small, and those of square-planar gold(III) up to 1.9 mm/s off, most of all where the measured one is near zero."}, "notes": ["Spin–orbit coupling is left out, which can move the gradients at and beside Hf, Au and Sn. In our tests it moved some heavy elements' by next to nothing, and Bi's in Bi₂Se₃ by over half.", "The line was fitted to shifts from −1.47 to +2.45 mm/s, so one outside that range may be further off.", "The remaining notes are on the crystal's structure and ground state.", "In an intermetallic compound, boride, carbide or silicide of a transition metal, the gap in r²SCAN can be too wide as well as too narrow."], "structure": {"cell": {"a": 6.422, "c": 12.789}, "sites": [["Hf", "2a", 0, 0, 0], ["Hf", "4d", 0, 0.5, 0.25], ["Au", "8i", 0.2374, 0.2374, 0.1283], ["Sn", "4c", 0, 0.5, 0], ["Sn", "4e", 0, 0, 0.2666]], "relaxed_in": "r²SCAN", "starting_structure": "a calculated one from the Open Quantum Materials Database"}, "values": {"sites": {"Au": {"isomer_shift_mm_per_s": null, "quadrupole_splitting_mm_per_s": 0.62, "Vzz_1e21_V_per_m2": 5.73, "asymmetry": 0.33, "Vzz_axis": "towards a neighbouring Sn"}}}, "ground_state": {"method": "r²SCAN", "program": "dft", "energy_above_hull_meV_per_atom": 0, "magnetic_order": "none"}, "notes_on_the_results": {"notes": ["The parameters are for atoms at rest. Velocities are for the γ ray of 77.3 keV. The splitting has the sign of eQVzz, for the ground level's tabulated quadrupole moment Q of +547 mb (Stone, IAEA, INDC(NDS)-0833, 2021).", "At Au the isomer shift comes out as +4.96 mm/s.", "By Löwdin's projections in the DFT code, Au's d orbitals hold 9.47 electrons, and dxy + dx²−y² − (dxz + dyz)/2 − dz² is −0.10, with z along the axis of Vzz. These counts move charge from anions to cations, so they compare only between sites with like neighbours, and to about 0.03 electron. A positive imbalance makes Vzz more positive, but uneven p orbitals, which aren't counted, often outweigh it.", "The isomer shift is against a source in Pt, from the density at the nucleus by a straight line that is fitted to the measured shifts of 12 sites. It misses those by nearly a fifth of their range, so the shift isn't given as a value."]}, "run_times": {"this_property": ["r²SCAN single point with electric field gradients (11 atoms, 147 k-points): 19 s on 4 vCPUs (Intel Xeon).", "r²SCAN single point (11 atoms, 147 k-points): 28 s on 4 vCPUs (AMD EPYC).", "Together these used 3.1 vCPU-minutes."]}}